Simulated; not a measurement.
{"formula": "CsN2H5S2O6", "space_group": "P2_12_12_1", "property": "refractive index and optical absorption", "method": {"name": "r²SCAN+rVV10 by independent particles, moved to HSE06's gap, without excitons, local fields, phonons or spin–orbit coupling", "program": "dft", "known_error": "In our tests on 54 crystals with direct gaps over 1.2 eV, it missed the refractive index measured below the gap by 3% on average, while Abbe numbers were about a quarter too high, and absorption near the edge was often only half the measured."}, "notes": ["Local fields would lower the index and the absorption most for light polarised perpendicular to its layers. In our tests on four layered semiconductors, that index less the one within the layers was 0.2 to 0.6 too high, so a large birefringence may be half the real one, and a small one many times too small or of the wrong sign.", "The onsets share the error of HSE06's gap. In our tests on 19 crystals other than halides to which it gave over 6 eV, HSE06 missed the measured gap, mostly an edge of absorption, by 0.65 eV on average, and was usually too narrow.", "The remaining notes are on the crystal's structure and ground state.", "The gap in r²SCAN+rVV10 is typically 20 to 30% too narrow, by our tests."], "structure": {"cell": {"a": 5.164, "b": 6.158, "c": 24.37}, "sites": [["Cs", "4a", 0.0908, 0.025, 0.3434], ["N", "4a", 0.0183, 0.9932, 0.5411], ["N", "4a", 0.0646, 0.4948, 0.7671], ["H", "4a", 0.041, 0.6378, 0.7465], ["H", "4a", 0.0664, 0.0586, 0.5796], ["H", "4a", 0.0799, 0.8332, 0.5382], ["H", "4a", 0.0956, 0.087, 0.5097], ["H", "4a", 0.2505, 0.4849, 0.7813], ["S", "4a", 0.1444, 0.9819, 0.6817], ["S", "4a", 0.178, 0.4962, 0.4661], ["O", "4a", 0.0973, 0.1612, 0.6428], ["O", "4a", 0.1045, 0.9961, 0.2088], ["O", "4a", 0.0972, 0.7705, 0.657], ["O", "4a", 0.0865, 0.6497, 0.4262], ["O", "4a", 0.1241, 0.27, 0.4538], ["O", "4a", 0.1365, 0.5538, 0.5231]], "relaxed_in": "r²SCAN+rVV10", "starting_structure": "a measured one from the Crystallography Open Database"}, "values": {"refractive_index_at_long_wavelengths": 1.57, "electronic_permittivity": 2.48, "refractive_index_at_589_nm": 1.59, "refractive_index_at_589_nm_by_polarisation": {"along a": 1.57, "along b": 1.6, "along c": 1.59}, "birefringence_at_long_wavelengths": 0.029, "birefringence_at_589_nm": 0.03, "abbe_number": 78, "onset_of_direct_absorption_at_1_per_μm_eV": 8.4, "onset_above_band_gap_eV": 1.31, "onset_of_direct_absorption_at_10_per_μm_eV": 9.18, "direct_absorption_at_589_nm_per_μm": 0, "efficiency_of_an_ideal_solar_cell_0.5_μm_thick_by_direct_absorption_percent": 0.0}, "ground_state": {"method": "r²SCAN+rVV10", "program": "dft", "energy_above_hull_meV_per_atom": 58, "magnetic_order": "none"}, "notes_on_the_results": {"notes": ["Every transition is moved up by 1.21 eV, which makes the least direct gap 7.09 eV, as in HSE06. That is also its band gap.", "The transition across r²SCAN+rVV10's least direct gap, at Γ, is weak: its Kane energy 2|p|²/m is 0.03 eV, as a mean over polarisations (0.00 along a, 0.08 along b and 0.00 along c). That is summed over the 2 transitions within about 0.03 eV of the lowest. The first transition at that point whose mean Kane energy is 1 eV or more lies 1.56 eV higher.", "Direct absorption that is under 1 per μm, but can still matter in a thick piece, begins at the least direct gap of 7.09 eV.", "Some polarisation reaches 1 per μm at 8.36 eV, and at 8.56 eV all of them do, a spread of 0.21 eV. By axis, it is first reached at 8.56 eV along a, 8.36 eV along b and 8.41 eV along c.", "Up to 14 eV, the mean ε₂, smoothed by 0.1 eV, has a peak of 3.4 at 11.0 eV."]}, "run_times": {"this_property": ["HSE06 single point with band energies (64 atoms, 12 k-points, bands at 6 k-points): 47 s on 32 vCPUs (AMD EPYC).", "r²SCAN+rVV10 single point with independent-particle optics (64 atoms, 24 k-points, 12-point k-mesh for the optics, 329 bands, k·p interpolation between the k-points): 60 s on 16 vCPUs (AMD EPYC).", "r²SCAN+rVV10 single point with independent-particle optics (64 atoms, 24 k-points, 1 k-point for the optics, 122 empty bands): 65 s on 16 vCPUs (AMD EPYC).", "Together these used 58 vCPU-minutes."]}}